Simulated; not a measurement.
{"formula": "SrNi5Sb3", "space_group": "Cmcm", "property": "relaxed structure and formation energy", "method": {"name": "r²SCAN", "program": "dft", "known_error": "On compounds other than oxides and halides in our tests, it missed measured formation enthalpies by 0.06 eV per atom and volumes by 1.6% on average. Its competing phases and elements may have used any of our builds. Put on one zero, their energies agreed within 0.13 meV per atom in nine of ten, but about one magnetic run in fifty ended in another state."}, "notes": ["A learned potential took the relaxation's first steps, and DFT finished it. No distortion of lower symmetry was looked for, except any that an order of spins or orbitals brings, so the crystal may be unstable against one.", "The values with spin–orbit coupling rest on a further run, with no atom moved. All the others leave it out.", "The hull is built from a list of measured and predicted phases of these elements, in the same method. Most of those were relaxed by a learned potential and then loosely by DFT, which in a few left the potential's cell as it was.", "In our tests the cohesive energies of 22 transition metals missed by 0.4 eV per atom on average, and a compound carries its elements' errors in proportion.", "The states at the Fermi level are averaged over about 0.1 eV.", "A label such as Ni1 counts that element's sites, in the structure's order.", "Our list of phases has no other structure of this formula, so none was compared."], "values": {"formation_energy_eV_per_atom": -0.368, "energy_above_hull_meV_per_atom": 7, "cohesive_energy_eV_per_atom": 4.0, "band_gap_eV": 0.0, "states_at_fermi_level_per_eV_per_atom": 0.51, "unenhanced_sommerfeld_coefficient_mJ_per_K2_per_mol_of_atoms": 1.21, "density_g_per_cm3": 7.75, "volume_Å3_per_atom": 17.76, "magnetic_order": "none", "formation_energy_with_spin_orbit_eV_per_atom": -0.365, "band_gap_with_spin_orbit_eV": 0.0, "states_at_fermi_level_with_spin_orbit_per_eV_per_atom": 0.51, "dimensions_of_bonding": 3, "is_polar": false, "nearest_neighbours_Å": {"Ni–Sb": 2.46, "Ni–Ni": 2.5, "Sr–Sb": 3.36}, "neighbours": {"Sr": "7 Sb (4 at 3.36, 2 at 3.49 and 1 at 3.55 Å), 14 Ni at 3.49 to 3.98 Å and 2 Sr at 4.01 Å", "Ni1": "6 Ni (2 at 2.50 and 4 at 2.74 Å) and 4 Sb at 2.63 Å", "Ni2": "4 Sb (1 at 2.46, 1 at 2.49 and 2 at 2.54 Å), 5 Ni (1 at 2.50, 2 at 2.86 and 2 at 3.16 Å) and 2 Sr at 3.49 Å", "Ni3": "4 Sb (3 at 2.51 and 1 at 2.54 Å), 5 Ni (1 at 2.63, 2 at 2.74 and 2 at 2.86 Å) and 2 Sr at 3.70 Å", "Sb1": "6 Ni (2 at 2.49 and 4 at 2.51 Å) and 3 Sr (2 at 3.49 and 1 at 3.55 Å) [2 more Ni at 3.36 Å]", "Sb2": "7 Ni at 2.46 to 2.63 Å and 2 Sr at 3.36 Å"}, "shortest_distances_of_other_pairs_Å": {"Sb–Sb": 3.39}, "lowest_mixture_of_other_formulas": [{"formula": "NiSb", "space_group": "P6_3/mmc", "share_of_atoms": 0.489, "formation_energy_eV_per_atom": -0.255, "structure_is_from": "the Materials Project"}, {"formula": "Ni", "share_of_atoms": 0.311}, {"formula": "Sr5Sb4", "space_group": "Cmce", "share_of_atoms": 0.2, "formation_energy_eV_per_atom": -1.251, "structure_is_by_analogy": true}], "energy_above_that_mixture_meV_per_atom": 7}, "structure": {"cell": {"a": 4.012, "b": 12.81, "c": 12.439}, "sites": [["Sr", "4c", 0, 0.1787, 0.25], ["Ni", "4a", 0, 0, 0], ["Ni", "8f", 0, 0.1832, 0.57], ["Ni", "8f", 0, 0.4589, 0.1441], ["Sb", "4c", 0, 0.9012, 0.25], ["Sb", "8f", 0, 0.3734, 0.54]], "relaxed_in": "r²SCAN", "before_relaxation": {"source": "a calculated one from the Open Quantum Materials Database", "space_group": "Cmcm", "cell": {"a": 4.019, "b": 12.897, "c": 12.533}, "sites": [["Sr", "4c", 0, 0.1732, 0.25], ["Ni", "4a", 0, 0, 0], ["Ni", "8f", 0, 0.1853, 0.5691], ["Ni", "8f", 0, 0.4573, 0.145], ["Sb", "4c", 0, 0.8964, 0.25], ["Sb", "8f", 0, 0.3748, 0.5414]]}}, "notes_on_the_results": {"notes": ["The formation energy is relative to fcc Sr (ferromagnetic in r²SCAN, unlike the real metal; the moments lower that metal by about 8 meV per Sr atom), ferromagnetic fcc Ni and rhombohedral Sb.", "The relaxed crystal is itself among the listed phases, one built by analogy with a form of SrNi₅As₃.", "No lower state came from starting with parallel or opposed spins."]}, "run_times": {"relaxation_and_ground_state": ["The learned potential PET-OMat, first guess at the structure, which DFT may not use (18 atoms): 13 s on 4 vCPUs (AMD EPYC).", "r²SCAN single point, 2 runs (18 atoms): 20 s (96 k-points, light settings) and 30 s (40 k-points, spin-polarised) on 4 vCPUs (Intel Xeon).", "r²SCAN single point, 9 runs: from 14 s (18 atoms, 96 k-points, spin-polarised, light settings) to 61 s (36 atoms, 48 k-points, spin-polarised, light settings) on 16 vCPUs (Intel Xeon), summing to 5.0 min.", "r²SCAN relaxation (18 atoms, 108 k-points, 4 steps): 18 s on 16 vCPUs (Intel Xeon).", "r²SCAN single point with band energies (18 atoms, 180 k-points, bands at 150 k-points): 41 s on 16 vCPUs (Intel Xeon).", "r²SCAN single point with density of states (18 atoms, 96 k-points, 768-point k-mesh for the density of states): 33 s on 16 vCPUs (Intel Xeon).", "r²SCAN+SOC single point with density of states (18 atoms, 96 k-points, 768-point k-mesh for the density of states): 93 s on 16 vCPUs (Intel Xeon).", "Together these used 2.2 vCPU-hours."]}}